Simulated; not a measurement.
{"formula": "RaSiN2", "space_group": "Cmce", "property": "refractive index and optical absorption", "method": {"name": "r²SCAN by independent particles, moved to HSE06's gap, without excitons, local fields, phonons or spin–orbit coupling", "program": "dft", "known_error": "In our tests on 54 crystals with direct gaps over 1.2 eV, it missed the refractive index measured below the gap by 3% on average, while Abbe numbers were about a quarter too high, and absorption near the edge was often only half the measured."}, "notes": ["The onsets share the error of HSE06's gap. In our tests on 150 semiconductors to which it gave 1 to 4 eV, HSE06 missed the measured gap by 0.3 eV on average, and was up to about 1 eV too narrow in ionic ones.", "Coordinates of k are in the reciprocal axes of the conventional cell.", "The remaining notes are on the crystal's structure and ground state.", "Nearly all the compounds of Ra from which the hull is built are copies of like elements' compounds, so a missing competing phase is likelier than usual.", "The gap in r²SCAN is typically 20 to 30% too narrow, by our tests."], "values": {"refractive_index_at_long_wavelengths": 2.18, "electronic_permittivity": 4.75, "refractive_index_at_589_nm": 2.24, "refractive_index_at_589_nm_by_polarisation": {"along a": 2.25, "along b": 2.24, "along c": 2.23}, "birefringence_at_long_wavelengths": 0.02, "birefringence_at_589_nm": 0.022, "abbe_number": 26, "onset_of_direct_absorption_at_1_per_μm_eV": 4.42, "onset_above_band_gap_eV": 0.61, "onset_of_direct_absorption_at_10_per_μm_eV": 4.71, "direct_absorption_at_589_nm_per_μm": 0, "efficiency_of_an_ideal_solar_cell_0.5_μm_thick_by_direct_absorption_percent": 0.0}, "structure": {"cell": {"a": 5.674, "b": 11.75, "c": 7.762}, "sites": [["Ra", "8f", 0, 0.1615, 0.0629], ["Si", "8f", 0, 0.0453, 0.6398], ["N", "8e", 0.25, 0.4133, 0.25], ["N", "8f", 0, 0.0998, 0.4264]], "relaxed_in": "r²SCAN", "starting_structure": "a guess, made by putting other elements into another crystal's structure, with its cell estimated from like compounds, by learned potentials and a fit to DFT's volumes"}, "ground_state": {"method": "r²SCAN", "program": "dft", "energy_above_hull_meV_per_atom": 0, "magnetic_order": "none"}, "notes_on_the_results": {"notes": ["Every transition is moved up by 0.56 eV, which makes the least direct gap 3.91 eV, as in HSE06. The band gap in HSE06 is 3.81 eV, and without phonons nothing is absorbed between the two.", "The transition across r²SCAN's least direct gap, at a point near k = (0, 0, 0.07), is forbidden or nearly so: its Kane energy 2|p|²/m is under 0.01 eV. The first transition at that point whose mean Kane energy is 1 eV or more lies 1.03 eV higher.", "Direct absorption that is under 1 per μm, but can still matter in a thick piece, begins at the least direct gap of 3.91 eV.", "The polarisations' onsets lie close together: their spread, from where one reaches 1 per μm to where all do, is 0.06 eV.", "Up to 11 eV, the mean ε₂, smoothed by 0.1 eV, has peaks of 6.1 at 6.9 eV and 4.9 at 9.2 eV."]}, "run_times": {"this_property": ["HSE06 single point with band energies (16 atoms, 32 k-points, bands at 3 k-points): 17 s on 16 vCPUs (Intel Xeon).", "r²SCAN single point with independent-particle optics, 2 runs (16 atoms, 72 k-points): 24 s (1 k-point for the optics, 47 empty bands) and 6.4 min (74 empty bands, k·p interpolation between the k-points) on 4 vCPUs (Intel Xeon).", "Together these used 32 vCPU-minutes."]}}